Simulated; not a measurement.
{"formula": "Sr4Nb2O9", "space_group": "P6_3/m", "property": "point defect", "of": {"defect": "O vacancy", "site": ["O", "12i", 0.0826, 0.3501, 0.6032]}, "method": {"name": "r²SCAN supercell at one k-point, searched from several starting structures in PBEsol, corrected for its size, and set against HSE06's band edges", "program": "VASP 6.6.1, with our DFT code for the band edges and the permittivity, and pydefect 0.10.1 for the correction", "known_error": "Seven anion vacancies' levels were 0.6 eV from measured ones on average; formation energies were 0.5 eV off for Schottky and Frenkel pairs, nearly all in halides, and a like calculation of neutral oxygen vacancies was 0.8 eV off."}, "notes": ["Charges from +2 to 0 were calculated, in a supercell of 90 atoms whose images lie 10.2 Å apart. There, at one mean-value k-point, away from Γ, VASP relaxed seven defect structures with PBEsol, and then, with r²SCAN, the best at each charge that the defect held. A relaxation stops, often at its first step in the second functional, once it is predicted to gain under 4 meV more in the first or 8 meV in the second, and that gain is counted. One that runs out of steps may have up to 50 meV left. The size correction (after Kumagai and Oba) uses a static permittivity of 16.5 to 19.6 by axis. Of three sites it is on the one that is lowest at a charge of +2, by 0.02 and 0.20 eV in PBEsol. Its other charges were started only there, and on another site its levels may differ. Of the nine sites that O has, only three were calculated.", "Only the nearest neighbours are listed, so longer bonds may be left out. In such a compound of Nb, HSE06's gap may be too wide as well as too narrow, and the levels' depths err with it. The edges' error also passes into the formation energies of charged states, and of those with a shallow or localised carrier.", "The remaining notes are on the crystal's structure and ground state.", "In a wide-gap oxide of Ti, V, Nb, Ta, Mo or W, the gap in r²SCAN is typically 0 to 15% below the measured edge of absorption, by our tests."], "caution": "Some of these results are doubtful; see the notes after them.", "structure": {"cell": {"a": 5.883, "c": 15.692}, "sites": [["Sr", "2a", 0, 0, 0.25], ["Sr", "2b", 0, 0, 0], ["Sr", "4f", "1/3", "2/3", 0.1389], ["Nb", "4f", "1/3", "2/3", 0.6542], ["O", "6h", 0.448, 0.0374, 0.25], ["O", "12i", 0.0826, 0.3501, 0.6032]], "relaxed_in": "r²SCAN", "starting_structure": "a calculated one from the Materials Project"}, "values": {"host_band_gap_eV": 5.42, "stable_charges": [2, 1, 0], "further_charges_may_be_stable": true, "transition_levels": [{"charges": "+2/+1", "above_valence_band_eV": 3.31, "below_conduction_band_eV": 2.1}, {"charges": "+1/0", "above_valence_band_eV": 3.71, "below_conduction_band_eV": 1.7}], "formation_energy_with_fermi_level_at_valence_band_top_eV": {"+2": -5.73, "+1": -2.42, "0": 1.3}, "formation_energy_with_fermi_level_in_mid_gap_eV": -0.31, "growth_for_these_energies": {"favours_the_defect": "most", "chemical_potentials_from_elements_at_0_K_eV": {"O": -4.73}, "in_equilibrium_with": ["elemental Nb", "solid Sr₆Nb₂O₁₁ from Alexandria"]}, "opposite_growth": {"chemical_potentials_from_elements_at_0_K_eV": {"O": -1.1}, "in_equilibrium_with": ["O₂ gas at 1000 K and 1 bar"], "adds_to_formation_energy_eV": 3.63}, "unpaired_electrons": {"+2": 0, "+1": 1, "0": 0}, "capture_of_a_carrier": {"charge_before": 1, "captures": "hole", "zero_phonon_line_eV": 3.31, "relaxation_energy_eV": 1.57, "mean_phonon_energy_meV": 44, "huang_rhys_factor": null, "classical_barrier_to_nonradiative_capture_eV": 0.49, "emission_peak_if_radiative_eV": 1.74, "emission_width_at_300_K_eV": 0.74}}, "ground_state": {"method": "r²SCAN", "program": "our DFT code", "energy_above_hull_meV_per_atom": 0, "magnetic_order": "none"}, "notes_on_the_results": {"notes": ["Aligned by the mean electrostatic potential, HSE06's valence-band top lies 0.75 eV below r²SCAN's, and its conduction-band bottom 0.36 eV above r²SCAN's, whose gap is 4.30 eV with the supercell's settings. Unless it is said below, a deep level stays put while those edges move, so its depth changes by that edge's shift.", "At a charge of +2, one O atom nearby moves 1.0 Å, to lie between two empty sites, and then has 1 Nb at 1.88 Å and 1 Sr at 2.50 Å, while 2 other O atoms move 0.5 to 0.7 Å towards the site. At a charge of +1, with one unpaired electron and 67% of the atoms' spin on one Nb, its nearest Nb (at first 1.88 Å away) moves about 0.15 Å outwards. At a charge of 0, one O atom nearby moves 1.0 Å, and then has 1 Nb at 1.89 Å and 2 Sr at 2.45 to 2.58 Å.", "At a charge of +1 the defect can capture a hole from the valence-band top, which frees 3.31 eV. The atoms then move, by 9.1 amu^½ Å in mass-weighted distance, and give 1.57 eV to phonons, so the emission peaks at 1.74 eV. Of that relaxation, 0.27 eV is the correction for the cell's size, mostly for the ions' polarisation beyond it. The motion and its forces are only those within the cell. By the forces that set off that motion, the phonons' mean energy is 44 meV, and so the Huang–Rhys factor is 35. That makes the band 0.62 eV wide at half its height in the cold, and 0.74 eV at 300 K. The two states' parabolas cross 0.49 eV up, which is the classical barrier to capture without light. Any error in HSE06's gap passes into these energies. Stiff modes rule the phonons' mean energy, and far softer ones the atoms' motion, so that Huang–Rhys factor can't be trusted. The hole is taken from its band's edge, though by this method it first traps itself in this crystal, by 0.88 eV, which would lower the zero-phonon line by as much. In our tests in GaN, this method's emission peaks were 0.15 to 0.9 eV too low.", "No run was made at a negative charge, since the search stops where PBEsol shows no level of the defect's own for more electrons, so such a state isn't ruled out.", "O₂ is taken as no richer than at 1000 K and 1 bar, and all else is at 0 K. With the Fermi level less than 2.86 eV above the valence-band top its energy is below zero, so it would form until it had pushed the Fermi level back.", "The remaining notes are on the crystal's structure and ground state.", "The crystal's relaxation began in space group P-1 with 30 atoms in the primitive cell, and ended within 0.03 Å of the higher symmetry of space group P6_3/m."]}, "run_times": {"this_property": ["Our DFT code, r²SCAN single point, 2 runs (30 atoms): 16 s (24 k-points) and 48 s (112 k-points) on 16 vCPUs (Intel Xeon).", "Our DFT code, HSE06 single point with band energies (30 atoms, 16 k-points, bands at 1 k-point): 4.0 min on 16 vCPUs (Intel Xeon).", "Our DFT code, r²SCAN single point with band energies (30 atoms, 50 k-points, bands at 4 k-points): 13 s on 16 vCPUs (Intel Xeon).", "Our DFT code, r²SCAN DFPT Γ-point phonons, permittivity and Born charges with their ground state (30 atoms, 24 k-points, 32-point k-mesh for the field's response in a reduced basis): 37 min on 16 vCPUs (Intel Xeon).", "pydefect, finite-size charge corrections, 10 runs: 2 to 4 s each on 4 vCPUs (AMD EPYC), summing to 26 s.", "Its runs, timed or not, include those on the perfect crystal, and any on an element, but not those behind its hull of competing phases."]}}